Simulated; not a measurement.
{"formula": "ScRuB4", "space_group": "Cmmm", "property": "orbital make-up of the electronic states", "method": {"name": "r²SCAN, with Löwdin's projections of the states", "program": "our DFT code", "known_error": "In our tests on 61 crystals, our DFT code and VASP agreed within 0.05 eV on a centre and 1 point on a share nine times in ten, but another choice of orbitals often changes a share by 10 to 60% of itself, and typically moves a centre by 0.1 eV, or by 0.3 for an early metal's d and 0.7 for a metal's p."}, "notes": ["Our DFT code projects the states on free atoms' orbitals, made orthogonal by Löwdin's method, and our own script averages over energy, so counts and shares are approximate.", "A shell's centre is the mean energy of the middle 80% of its filled states, over all its element's atoms, and its marks are the means around their 10% and 90% points. Its count includes its share of the bonds, so a formally empty shell has one too.", "Energies are from the Fermi level, and states are counted down to −12 eV, or −17 for Sc 3d and B 2p. A shell may have gaps between its marks, so its centre is a mean and needn't be a level. Weight in a distant band can pull a mark far out, and the centre too.", "Densities of states are of both spins, and are converged to about 5%, except beside narrow peaks and in dips. Those at the Fermi level are averaged over about 0.1 eV, so beside a steep edge they take in its tail.", "The rest of the states lies in shells that aren't named, such as most elements' outer s, or in no orbital, as between the atoms. Most metals' empty p shells aren't projected on, so their neighbours' counts and shares take in part of that weight.", "The d shell of Sc is wide enough to take in part of the neighbours' states, so its weight in the filled states and at the Fermi level can be too high."], "values": {"filled_shells": {"Sc 3d": {"electrons_per_atom": 1.7, "centre_eV": -3.45, "lower_mark_eV": -8.6, "upper_mark_eV": -0.8}, "Ru 4d": {"electrons_per_atom": 7.0, "centre_eV": -3.52, "lower_mark_eV": -7.3, "upper_mark_eV": -0.9}, "B 2p": {"electrons_per_atom": 2.5, "centre_eV": -5.03, "lower_mark_eV": -9.9, "upper_mark_eV": -1.8}}, "states_at_the_fermi_level_per_eV_per_atom": 0.19, "mean_states_per_eV_per_atom_in_ranges_from_the_fermi_level": {"−1.5 to 0 eV": 0.26, "−0.3 to 0 eV": 0.2, "0 to 0.3 eV": 0.19, "0 to 1.5 eV": 0.24}, "shares_at_the_fermi_level_percent": {"Ru 4d": 42, "B 2p": 31, "Sc 3d": 22, "the rest": 4}, "states_at_the_fermi_level_per_eV_per_atom_of_its_element": {"Sc 3d": 0.26, "Ru 4d": 0.49, "B 2p": 0.091}}, "structure": {"cell": {"a": 7.198, "b": 9.144, "c": 3.433}, "sites": [["Sc", "4i", 0, 0.2001, 0], ["Ru", "4g", 0.3137, 0, 0], ["B", "4h", 0.1203, 0, 0.5], ["B", "4j", 0, 0.4062, 0.5], ["B", "8q", 0.2223, 0.3399, 0.5]], "relaxed_in": "r²SCAN", "starting_structure": "a calculated one, made by putting other elements into a structure from the Materials Project or the Crystallography Open Database and relaxing it with the learned potential PET-OMat"}, "ground_state": {"method": "r²SCAN", "program": "our DFT code", "energy_above_hull_meV_per_atom": 31, "magnetic_order": "none"}, "notes_on_the_results": {"notes": ["Within 1.5 eV of the Fermi level the density of states, per eV and atom and averaged over about 0.1 eV, is highest (0.51) at the lower end of that range. Within 1.5 eV of the Fermi level it is lowest (0.19) at +0.05 eV.", "The remaining notes are on the crystal's structure and ground state.", "Another structure of this formula, one built by analogy with a form of LuRuB₄, in space group Pbam, lies 5 meV per atom below the crystal."]}, "run_times": {"this_property": ["Our DFT code, r²SCAN single point with density of states (12 atoms, 490 k-points, 2,736-point k-mesh for the density of states): 16 s on 16 vCPUs (AMD EPYC)."]}}